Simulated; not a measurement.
{"formula": "Cs2HgCl4", "space_group": "Pnma", "property": "the elastic constants, and the bulk, shear and Young's moduli, in HSE06+D3", "method": {"name": "small strains in HSE06, starting from the crystal as relaxed in HSE06+D3", "program": "dft", "run_in": "HSE06+D3", "as_run": ["The DFT code strained the relaxed crystal in HSE06+D3. Its stresses are corrected for a coarse k-mesh by runs of r²SCAN+rVV10."], "in_general": "The crystal is relaxed in HSE06, with D3 dispersion if its ground state is in HSE06+D3 or has layers, chains or molecules, and strained slightly along each independent direction, in its magnetic order. Each cell's atoms are relaxed on a coarse k-mesh, and r²SCAN's change of stress on a fine one corrects for that, except in magnetic, correlated or nearly gapless insulators. The moduli are Hill's means at 0 K. The DFT code relaxes the crystal and each strained cell's atoms, and gives the stresses. Our own scripts combine them and fit the constants."}, "notes": ["The DFT code strained the relaxed crystal in HSE06+D3. Its stresses are corrected for a coarse k-mesh by runs of r²SCAN+rVV10."], "caution": "Some of these results are doubtful; see the notes after them.", "structure": {"cell": {"a": 9.824, "b": 7.445, "c": 13.206}, "sites": [["Cs", "4c", 0.0202, 0.25, 0.1738], ["Cs", "4c", 0.3824, 0.25, 0.9171], ["Hg", "4c", 0.287, 0.25, 0.5775], ["Cl", "4c", 0.0348, 0.25, 0.9062], ["Cl", "4c", 0.1818, 0.25, 0.4041], ["Cl", "8d", 0.1717, 0.5146, 0.6543]], "relaxed_in": "HSE06+D3", "starting_structure": "a calculated one from the Materials Project"}, "values": {"bulk_modulus_in_HSE06+D3_in_GPa": null, "shear_modulus_in_HSE06+D3_in_GPa": null, "Young's_modulus_in_HSE06+D3_in_GPa": null}, "notes_on_the_results": {"notes": ["Stiffness: a strain of about 1% moves atoms by up to 0.68 Å, too far for the stresses to be taken as linear in it, so there are no reliable elastic constants. The crystal is very soft along that motion, or unstable.", "A linear fit to the stresses all the same gives, in GPa, C₁₁ = 29.3, C₁₂ = 8.7, C₁₃ = 8.5, C₂₂ = 20.6, C₂₃ = 7.9, C₃₃ = 16.3, C₄₄ = 6.1, C₅₅ = 5.1, C₆₆ = 0.3 (atoms relaxed under strains of about 1%, x along a and y in the plane of a and b). Hill's mean of those gives a bulk modulus of 12.6 GPa and a shear modulus of 3.1 GPa. These numbers may be far off, and don't count as results."]}, "run_times": {"this_calculation": ["r²SCAN+rVV10 relaxation in a fixed cell for the elastic constants, 7 runs (28 atoms, 24 k-points, 5 steps): 23 to 63 s each on 16 vCPUs, summing to 4.7 min.", "HSE06+D3 relaxation in a fixed cell for the elastic constants, 6 runs (28 atoms, 2 k-points): from 17 s (4 steps) to 38 s (7 steps) on 16 vCPUs, summing to 3.1 min.", "r²SCAN+rVV10 single point for the elastic constants, 6 runs (28 atoms, 2 k-points): 15 to 19 s each on 4 vCPUs (Intel Xeon), summing to 94 s.", "r²SCAN+rVV10 single point for the elastic constants, 6 runs (28 atoms, 24 k-points): 9 to 28 s each on 16 vCPUs, summing to 94 s.", "Together these used 2.6 vCPU-hours."]}}